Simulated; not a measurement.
{"formula": "C11H19NO", "space_group": "P2_1", "property": "electric field gradients and quadrupole couplings", "method": {"name": "r²SCAN+rVV10", "program": "dft", "known_error": "In our tests on 74 crystals, 83 quadrupole couplings of various elements lay typically 10% from the measured ones, and within 25% four times in five, though small ones can be far off."}, "notes": ["The gradients are for atoms at rest. Vzz is the tensor's principal value of largest size. A coupling is the size of eQVzz/h, for the isotope's tabulated quadrupole moment Q (Stone, IAEA, INDC(NDS)-0833, 2021). A site's number counts its element's sites in the structure's order.", "Our tests had no ²H, and no ¹⁴N in a molecule. Where water or a CH₃, NH₃ or NH₄ group turns, a measured coupling is an average, and can be far smaller.", "The remaining notes are on the crystal's structure and ground state.", "In a crystal of molecules, the gap in r²SCAN+rVV10 was typically 35 to 45% narrower than by G₀W₀ in our tests."], "caution": "Some of these results are doubtful; see the notes after them.", "structure": {"cell": {"a": 7.522, "b": 5.453, "c": 11.987, "beta": 97.52}, "sites": [["C", "2a", -0.0086, 0.0057, 0.1619], ["C", "2a", 0.1778, 0.0608, 0.216], ["C", "2a", 0.1838, 0.9613, 0.6821], ["C", "2a", 0.1946, 0.6099, 0.5535], ["C", "2a", 0.2343, 1, 0.3229], ["C", "2a", 0.2473, 0.4578, 0.1282], ["C", "2a", 0.2797, 0.7528, 0.6338], ["C", "2a", 0.3007, 0.186, 0.1429], ["C", "2a", 0.42, 0.0404, 0.3822], ["C", "2a", 0.4757, 0.7258, 0.6787], ["C", "2a", 0.4967, 0.1594, 0.1956], ["H", "2a", -0.0097, 0.8599, 0.0991], ["H", "2a", 0.0692, 0.666, 0.8829], ["H", "2a", 0.0931, 0.4495, 0.7753], ["H", "2a", 0.039, 0.9493, 0.6584], ["H", "2a", 0.0532, 0.6373, 0.5248], ["H", "2a", 0.1038, 0.4674, 0.0985], ["H", "2a", 0.1412, 0.908, 0.3711], ["H", "2a", 0.2095, 0.9693, 0.7739], ["H", "2a", 0.2294, 0.1371, 0.6515], ["H", "2a", 0.2611, 0.4653, 0.5128], ["H", "2a", 0.2685, 0.5521, 0.2092], ["H", "2a", 0.2952, 0.9042, 0.0378], ["H", "2a", 0.3164, 0.5027, 0.9724], ["H", "2a", 0.4147, 0.0958, 0.4696], ["H", "2a", 0.4187, 0.7698, 0.8521], ["H", "2a", 0.4763, 0.5838, 0.0676], ["H", "2a", 0.4629, 0.4675, 0.8128], ["H", "2a", 0.4631, 0.4073, 0.3298], ["H", "2a", 0.4916, 0.8639, 0.3881], ["O", "2a", 0.2774, 0.086, 0.0317], ["N", "2a", 0.3406, 0.5906, 0.0475]], "relaxed_in": "r²SCAN+rVV10", "starting_structure": "a measured one from the Crystallography Open Database"}, "values": {"sites": {"C1": {"Vzz_1e21_V_per_m2": 0.62, "asymmetry": 0.58}, "C2": {"Vzz_1e21_V_per_m2": 2.52, "asymmetry": 0.69}, "C3": {"Vzz_1e21_V_per_m2": 0.55, "asymmetry": 0.67}, "C4": {"Vzz_1e21_V_per_m2": 1.96, "asymmetry": 0.55}, "C5": {"Vzz_1e21_V_per_m2": 2.17, "asymmetry": 0.63}, "C6": {"Vzz_1e21_V_per_m2": 2.36, "asymmetry": 0.39}, "C7": {"Vzz_1e21_V_per_m2": 3.1, "asymmetry": 0.58}, "C8": {"Vzz_1e21_V_per_m2": 3.09, "asymmetry": 0.11}, "C9": {"Vzz_1e21_V_per_m2": 0.21, "asymmetry": 0.91}, "C10": {"Vzz_1e21_V_per_m2": -0.28, "asymmetry": 0.56}, "C11": {"Vzz_1e21_V_per_m2": -0.48, "asymmetry": 0.84}, "H1": {"Vzz_1e21_V_per_m2": 2.76, "asymmetry": 0.03, "isotope": "2H", "quadrupole_coupling_size_MHz": 0.191, "highest_NQR_line_MHz": 0.144}, "H2": {"Vzz_1e21_V_per_m2": 2.78, "asymmetry": 0.04, "isotope": "2H", "quadrupole_coupling_size_MHz": 0.192, "highest_NQR_line_MHz": 0.146}, "H3": {"Vzz_1e21_V_per_m2": 2.8, "asymmetry": 0.04, "isotope": "2H", "quadrupole_coupling_size_MHz": 0.193, "highest_NQR_line_MHz": 0.147}, "H4": {"Vzz_1e21_V_per_m2": 2.8, "asymmetry": 0.03, "isotope": "2H", "quadrupole_coupling_size_MHz": 0.194, "highest_NQR_line_MHz": 0.147}, "H5": {"Vzz_1e21_V_per_m2": 2.92, "asymmetry": 0.06, "isotope": "2H", "quadrupole_coupling_size_MHz": 0.202, "highest_NQR_line_MHz": 0.155}, "H6": {"Vzz_1e21_V_per_m2": 2.7, "asymmetry": 0.06, "isotope": "2H", "quadrupole_coupling_size_MHz": 0.186, "highest_NQR_line_MHz": 0.143}, "H7": {"Vzz_1e21_V_per_m2": 2.85, "asymmetry": 0.07, "isotope": "2H", "quadrupole_coupling_size_MHz": 0.197, "highest_NQR_line_MHz": 0.151}, "H8": {"Vzz_1e21_V_per_m2": 2.79, "asymmetry": 0.03, "isotope": "2H", "quadrupole_coupling_size_MHz": 0.193, "highest_NQR_line_MHz": 0.146}, "H9": {"Vzz_1e21_V_per_m2": 2.73, "asymmetry": 0.03, "isotope": "2H", "quadrupole_coupling_size_MHz": 0.189, "highest_NQR_line_MHz": 0.143}, "H10": {"Vzz_1e21_V_per_m2": 2.95, "asymmetry": 0.06, "isotope": "2H", "quadrupole_coupling_size_MHz": 0.204, "highest_NQR_line_MHz": 0.156}, "H11": {"Vzz_1e21_V_per_m2": 2.72, "asymmetry": 0.05, "isotope": "2H", "quadrupole_coupling_size_MHz": 0.188, "highest_NQR_line_MHz": 0.143}, "H12": {"Vzz_1e21_V_per_m2": 2.55, "asymmetry": 0.2, "isotope": "2H", "quadrupole_coupling_size_MHz": 0.176, "highest_NQR_line_MHz": 0.141}, "H13": {"Vzz_1e21_V_per_m2": 3.62, "asymmetry": 0.13, "isotope": "2H", "quadrupole_coupling_size_MHz": 0.25, "highest_NQR_line_MHz": 0.196}, "H14": {"Vzz_1e21_V_per_m2": 2.75, "asymmetry": 0.01, "isotope": "2H", "quadrupole_coupling_size_MHz": 0.19, "highest_NQR_line_MHz": 0.143}, "H15": {"Vzz_1e21_V_per_m2": 2.76, "asymmetry": 0.01, "isotope": "2H", "quadrupole_coupling_size_MHz": 0.191, "highest_NQR_line_MHz": 0.144}, "H16": {"Vzz_1e21_V_per_m2": 3.51, "asymmetry": 0.1, "isotope": "2H", "quadrupole_coupling_size_MHz": 0.243, "highest_NQR_line_MHz": 0.188}, "H17": {"Vzz_1e21_V_per_m2": 2.7, "asymmetry": 0.02, "isotope": "2H", "quadrupole_coupling_size_MHz": 0.187, "highest_NQR_line_MHz": 0.141}, "H18": {"Vzz_1e21_V_per_m2": 2.63, "asymmetry": 0.01, "isotope": "2H", "quadrupole_coupling_size_MHz": 0.182, "highest_NQR_line_MHz": 0.137}, "H19": {"Vzz_1e21_V_per_m2": 2.7, "asymmetry": 0.01, "isotope": "2H", "quadrupole_coupling_size_MHz": 0.186, "highest_NQR_line_MHz": 0.14}, "O": {"Vzz_1e21_V_per_m2": 15.7, "asymmetry": 0.96, "isotope": "17O", "quadrupole_coupling_size_MHz": 9.72, "highest_NQR_line_MHz": 2.59}, "N": {"Vzz_1e21_V_per_m2": -8.08, "asymmetry": 0.22, "Vzz_axis": "at 68° to the line to its nearest atom, an H", "isotope": "14N", "quadrupole_coupling_size_MHz": 4.0, "highest_NQR_line_MHz": 3.22}}}, "ground_state": {"method": "r²SCAN+rVV10", "program": "dft", "energy_above_hull_meV_per_atom": 124, "magnetic_order": "none"}, "notes_on_the_results": {"notes": ["By Löwdin's projections, N's p orbital along the axis of Vzz holds 1.69 electrons, and the two across it 1.26 each on average. These counts move charge from anions to cations, so they compare only between sites with like neighbours, and to about 0.03 electron. In our tests such counts followed large changes of a gradient, but not always those of about 10%.", "Where the asymmetry is near 1, Vzz's sign and axis say little.", "The remaining notes are on the crystal's structure and ground state.", "Its volume ends 7% smaller than in the measured structure from which it began. The calculation leaves out thermal and zero-point expansion."]}, "run_times": {"this_property": ["r²SCAN+rVV10 single point with electric field gradients (64 atoms, 80 k-points): 21 s on 16 vCPUs (AMD EPYC).", "r²SCAN+rVV10 single point (64 atoms, 80 k-points): 32 s on 16 vCPUs (AMD EPYC).", "Together these used 14 vCPU-minutes."]}}